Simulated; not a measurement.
{"film": "amorphous InGaZnO₄ of low density (5.53 g/cm³)", "defect": "an oxygen vacancy", "method": "Plane-wave PAW DFT in VASP 6.6.1, with the potentials In_d, Ga_d_GW, Zn, O and H, at 450 eV, in a periodic amorphous cell of about 72 metal atoms, made self-consistent at the one k-point (¼, ¼, ¼). Each run begins with a rough one in PBEsol, which in a charged cell gives a BRMIX warning, as it starts from neutral atoms. Every run is a single point at a structure that r²SCAN relaxed in our DFT code, in a cell that a learned potential had quenched. A defect's structure is a minimum from a search about one site. It needn't be the lowest there, nor its charge the stable one. The cell has one defect for about 100 O, and a uniform background cancels any charge. Its O are matched to the perfect film's by the least movement, which also names any vacant site, and a distance from the defect is from the nearest of that site and its H. The O K edge is the absorption of X-rays by one O's 1s electron, in the dipole approximation, as the mean of three polarisations. The cell is made self-consistent, without spin, with a whole 1s electron or half of one taken from that O and from the cell, in the meta-GGA r²SCAN or LAK. With that density held, the empty levels are found at four special k-points. A line's energy is its level, plus the cost in total energy of the whole hole in the same functional, plus one constant for each method, which puts crystalline ZnO's highest peak at 537.6 eV, the median of seven published spectra, which span 1.1 eV. Lines are Gaussians, 1 eV wide at half height, and there are no vibrations or excitations of a second electron. Everything is for 528 to 548 eV. The edge is where the cross-section first reaches 0.25 Mb, the mean energy is weighted by it, and a peak is a maximum that stands out by 3% of the highest. An initial-state shift is the depth of r²SCAN's 1s level with no hole, less the mean in the perfect cell. For that, the levels of the half of the atoms that lie furthest from the defect are aligned with the perfect cell's. The O is the hydroxyl's, or at a vacancy the one within 4 Å whose level the vacancy changes most, up or down. It's compared with the O at the same site of the perfect film. A film's spectrum would be the mean over all its O. The initial-state shifts aren't corrected for the charged defect's periodic images or background. In, Ga and Zn count as bonded to O within 2.65, 2.35 and 2.5 Å, and to H within 2.45, 2.2 and 2.25, and H to O within 1.3.", "film's_making": "The film is modelled by 8 cubic, periodic and stoichiometric cells of 168 atoms, with no surface and no hydrogen of their own. A learned potential cooled each from a melt, at 10 K/ps from 1,900 to 700 K, in a swollen box that it then released, which left it less dense, with wider voids. r²SCAN relaxed the cells to zero pressure, though a cube keeps a shear stress of about 1 GPa, and aged them: it put a vacancy (neutral, and +2) or a proton at each O, or a hydride beside each metal atom, relaxed, undid that and relaxed again, and kept any form that was over 0.04 eV lower with no O–O or metal–metal bond. A wider search can still find lower ones. A sputtered or ALD film isn't made so, and its structure may differ.", "known_errors": "At three sites in r²SCAN with a whole hole, a 3×3×3 mesh in place of the four k-points changed the cross-section by 1% on average, and moved the edge and peaks by at most 0.1 eV, though a faint peak can come or go. No larger cell was tried, and no second code has repeated a spectrum.", "lab_check": "Six measured peaks of crystalline β-Ga₂O₃, In₂O₃ and Mg(OH)₂ were compared with our nearest ones. On the scale that we had fixed beforehand, from the highest peaks of ZnO and MgO, r²SCAN's with a whole hole were 1.0 eV off on average, or 30% of the peaks' spacing, which misses our bar of 15%. That matched different peaks of MgO, so after seeing the spectra we set the scale here on ZnO alone. On it the miss is 0.5 eV (15%) with a whole hole in either functional, which is no fresh test. Half a hole does as well on the oxides, but gives no separate first peak in the hydroxide. The heights weren't checked, and we found no measured spectrum of a film like these or of a defect.", "series": "O K edges: oxygen vacancies in amorphous InGaZnO₄ of low density (5.53 g/cm³)", "cell": {"name": "cell 8, site 142", "atoms_with_no_defect": "In24 Ga24 Zn24 O96", "side_Å": 13.19, "film's_density_g/cm³": 5.53}, "charge": "+2", "metals_about_the_vacant_site_in_the_perfect_film": "Ga2Zn2", "atoms_within_4_Å_of_the_defect_or_described_below,_by_their_numbers_in_this_cell,_xyz_in_Å": "the vacant site: 0.00 0.00 0.00; Zn 60: 0.83 -1.97 0.07; Ga 34: -1.22 0.72 1.79; O 112: -1.46 0.66 -1.81; Ga 29: -2.06 -0.85 -0.98; Zn 51: 2.14 0.63 -0.98; O 100: 2.29 -0.64 0.58; O 143: -0.75 -2.14 -1.03; O 101: -2.40 -0.37 0.83; O 124: -1.24 2.24 0.71; O 134: -0.05 -0.50 2.70; Ga 46: -1.15 2.37 -1.18; O 97: 2.55 2.12 0.02; O 74: 2.24 -0.28 -2.55; O 96: 0.48 -3.22 1.59; O 165: 0.26 2.83 -2.26; O 102: 2.40 -2.97 -0.65; Ga 25: 0.00 -2.34 3.12", "O": "atom 100", "is": "the most changed O within 4 Å", "neighbours_(and_how_many_O_each_metal_has)": "Ga at 1.86 Å (4 O), Zn at 2.01 Å (3 O), Zn at 2.04 Å (4 O), In at 2.56 Å (6 O)", "from_the_defect_Å": 2.45, "in_the_perfect_film": "Ga at 1.79 Å (4 O), Zn at 2.02 Å (4 O), In at 2.10 Å (6 O)", "moved_from_there_Å": 0.49, "initial-state_shift_in_r²SCAN_eV": 0.23, "of_which_the_change_from_the_perfect_film_eV": 1.03, "absorption_in_the_perfect_film": {"cross-section_in_Mb_at_every_0.5_eV_from_528_eV": {"r²SCAN, whole hole": "0.00 0.00 0.00 0.00 0.01 0.02 0.06 0.12 0.22 0.36 0.61 0.89 1.07 1.08 0.87 0.72 0.68 0.69 0.69 0.70 0.71 0.74 0.78 0.73 0.61 0.54 0.52 0.49 0.48 0.44 0.39 0.34 0.30 0.32 0.35 0.38 0.37 0.32 0.29 0.28 0.27", "r²SCAN, half a hole": "0.00 0.00 0.00 0.01 0.02 0.04 0.08 0.13 0.20 0.31 0.54 0.82 0.98 1.01 0.95 0.87 0.83 0.78 0.78 0.78 0.81 0.93 0.99 0.90 0.77 0.75 0.71 0.67 0.63 0.59 0.51 0.40 0.38 0.40 0.45 0.45 0.41 0.37 0.33 0.31 0.31", "LAK, whole hole": "0.00 0.00 0.00 0.00 0.01 0.03 0.07 0.13 0.21 0.36 0.63 0.89 1.03 1.06 0.89 0.72 0.68 0.67 0.65 0.66 0.67 0.71 0.74 0.68 0.56 0.52 0.51 0.49 0.47 0.42 0.37 0.31 0.29 0.32 0.35 0.37 0.35 0.32 0.29 0.27 0.27"}, "peaks_in_eV_(and_Mb)": {"r²SCAN, whole hole": "534.2 (1.11), 539.0 (0.78), 545.6 (0.38)", "r²SCAN, half a hole": "534.4 (1.01), 538.9 (0.99), 545.3 (0.46)", "LAK, whole hole": "534.3 (1.07), 538.9 (0.74), 545.5 (0.37)"}, "edge_eV": {"r²SCAN, whole hole": 532.14, "r²SCAN, half a hole": 532.28, "LAK, whole hole": 532.16}, "mean_energy_eV": {"r²SCAN, whole hole": 538.53, "r²SCAN, half a hole": 538.86, "LAK, whole hole": 538.49}}, "absorption_with_the_defect": {"cross-section_in_Mb_at_every_0.5_eV_from_528_eV": {"r²SCAN, whole hole": "0.00 0.00 0.00 0.00 0.00 0.04 0.11 0.22 0.48 0.79 0.93 0.98 1.03 1.07 0.94 0.71 0.58 0.50 0.49 0.51 0.54 0.58 0.63 0.63 0.59 0.55 0.49 0.45 0.44 0.44 0.41 0.39 0.40 0.42 0.38 0.35 0.36 0.38 0.39 0.39 0.38", "r²SCAN, half a hole": "0.00 0.00 0.00 0.00 0.02 0.05 0.12 0.25 0.43 0.64 0.89 1.02 1.04 1.16 1.12 0.93 0.80 0.71 0.65 0.63 0.65 0.71 0.76 0.74 0.71 0.67 0.61 0.58 0.56 0.53 0.47 0.48 0.51 0.48 0.43 0.43 0.44 0.45 0.45 0.43 0.41", "LAK, whole hole": "0.00 0.00 0.00 0.00 0.01 0.06 0.13 0.27 0.54 0.79 0.90 0.91 0.96 1.03 0.91 0.71 0.57 0.49 0.49 0.50 0.51 0.55 0.62 0.61 0.55 0.51 0.46 0.44 0.43 0.43 0.40 0.37 0.39 0.39 0.36 0.35 0.36 0.37 0.38 0.38 0.36"}, "peaks_in_eV_(and_Mb)": {"r²SCAN, whole hole": "534.4 (1.07), 539.2 (0.64)", "r²SCAN, half a hole": "534.7 (1.18), 539.0 (0.76), 544.0 (0.51)", "LAK, whole hole": "534.4 (1.03), 539.2 (0.63)"}, "edge_eV": {"r²SCAN, whole hole": 531.58, "r²SCAN, half a hole": 531.51, "LAK, whole hole": 531.46}, "mean_energy_eV": {"r²SCAN, whole hole": 538.39, "r²SCAN, half a hole": 538.61, "LAK, whole hole": 538.33}}, "change_from_the_perfect_film_eV": {"edge": {"r²SCAN, whole hole": -0.56, "r²SCAN, half a hole": -0.77, "LAK, whole hole": -0.7}, "mean energy": {"r²SCAN, whole hole": -0.14, "r²SCAN, half a hole": -0.26, "LAK, whole hole": -0.16}}, "run_times": ["r²SCAN ground state, with core levels and field gradients, in VASP, 2 runs (167 to 168 atoms): 714 to 925 s each on 16 vCPUs (AMD EPYC).", "r²SCAN single point with a core hole, and its absorption at that density, in VASP, 2 runs (167 to 168 atoms): 1,567 to 2,319 s each on 16 vCPUs (AMD EPYC, Intel Xeon).", "r²SCAN single point with half a core hole, and its absorption at that density, in VASP, 2 runs (167 to 168 atoms): 1,576 to 3,341 s each on 16 vCPUs (AMD EPYC, Intel Xeon).", "LAK single point with a core hole, and its absorption at that density, in VASP, 2 runs (167 to 168 atoms): 2,202 to 2,304 s each on 16 vCPUs (AMD EPYC, Intel Xeon).", "LAK ground state, with core levels and field gradients, in VASP, 2 runs (167 to 168 atoms): 973 to 1,311 s each on 16 vCPUs (Intel Xeon)."]}